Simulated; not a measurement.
{"pair": "Si–Ti", "atomic_numbers": [14, 22], "series": ["Short-range repulsion between Si and another atom", "Short-range repulsion between Ti and another atom"], "about": "The energy of two neutral atoms as they're pushed together, over that of the separate atoms in the same method. It sets how an ion scatters and slows in plasma etching, sputtering and implantation. Each value is that of the lowest electronic state found with the nuclei at rest. A real collision can be too fast to stay in that state, and can eject electrons, and in a solid the neighbours change the last few eV.", "method": "All-electron calculations in PySCF, spin-unrestricted, with scalar relativity (spin-free X2C), Gaussian nuclei, density fitting and no spin–orbit coupling. The basis is Dyall's uncontracted all-electron triple-zeta one, to which we added even-tempered diffuse functions, and d and f functions in its gaps. It has no counterpoise correction. Of the functionals, r²SCAN is the main one, and only ωB97M-V has a term for dispersion.", "search": "At each distance r²SCAN searched the spins and the numbers of filled σ, π, δ and φ orbitals, in the like double-zeta basis, with real orbitals and the symmetry C2v. It moved one electron at a time, tried the neighbouring distances' configurations and orbitals, and tried opposite spins on the two atoms. The other methods ranked up to twelve of its configurations within 2 eV of its lowest, in that basis. Its own lowest few and each of theirs were then run in the triple-zeta basis, where each method gives its lowest. They all start from r²SCAN's orbitals, so they can miss a state that it puts higher or lacks, as where Hartree–Fock would part the two spins further, or slide into another of the same symmetry. No solution's stability was tested, so one may be a saddle point, and too high. For each free atom, up to eight within 2 eV were run in every method. A d-block atom was also run from every high-spin filling of its s and d orbitals, and of their hybrids. Under about 100 eV, Hartree–Fock then made a like search of its own for the pair, and gives the lower of its two results. MP2 and CCSD(T) weren't run on that search's states.", "correlated_methods": "CCSD(T) is unrestricted MP2 in the triple-zeta basis, plus the difference between CCSD(T) and MP2 in the double-zeta one, without its highest empty orbitals. For the pair it's the lowest over the configurations that are lowest in r²SCAN, ωB97M-V or MP2. A run with an amplitude over 0.6 has broken down, and isn't counted, for the pair or for an atom. CCSD(T) also needs the same Hartree–Fock determinant in both bases. So under 100 eV it isn't given where a jump in the difference between their MP2 correlation energies suggests otherwise, as at about 0.2% of points. MP2 and CCSD(T) correlate all 36 electrons.", "formulas": "ZBL, Kr–C and Molière aren't calculations of this pair. They're the general screened Coulomb formulas that simulators of sputtering and implantation use, with the last two on Firsov's screening length, as in SDTrimSP's manual (Mutzke et al., report IPP 2019-02).", "numerical_checks": "A sample of 89 pairs was searched again, about twice as widely. Atoms with open d shells are the hardest to search, and there is one such atom in 39 of those pairs, and two in 14. Of the sample's 1845 distances, the second search was over 0.05 eV lower at 5 (at worst by 0.08 eV, for Mg–La at 2.2 Å, or 4% of its energy of 2.11 eV), and the first at 4 (at worst by 0.12 eV, for Br–Zr at 2 Å, or 7.1% of its energy of -1.67 eV). At 24 test geometries of 12 pairs, a much finer grid, exact integrals on the same density, and dropping fewer nearly dependent functions each moved r²SCAN's repulsion by at most 0.004 eV, and at most 0.7%.", "lab_check": "This sort of pair hasn't been checked against measurements, which we have only for pairs of noble gases. Pairs of noble gases missed our check against 26 curves of 14 pairs, which were fitted to the scattering of fast beams between 1954 and 1974, and mostly come from one review (Leonas, Sov. Phys. Usp. 15, 266 (1973)). At the middles of those curves, from 0.4 to 78 eV, r²SCAN's closest approach is off by a mean 5.4% (the mark was 5%, the signed mean is +3.7% and the worst 13%), CCSD(T)'s by 5.4% and the ZBL formula's by 9.7%. In its changes between pairs, of a mean 0.61 Å, r²SCAN is off by 21% (the mark was a third), with the right sign in 219 of the 222 over 0.1 Å.", "doubts": ["CCSD(T) puts the free Ti atom's configuration that is lowest in r²SCAN 0.9 eV over another. So the two methods' curves end in unlike atoms, and r²SCAN's last few eV are less sure, as are the formulas' errors against them.", "Some of these results are doubtful; see the notes after them."], "free_atoms_in_r²SCAN": {"Si": {"spin": 2, "highest_filled_level_eV": -4.9}, "Ti": {"spin": 4, "highest_filled_level_eV": -2.77, "spin_in_other_methods": {"PBE0": 2, "ωB97M-V": 2, "Hartree–Fock": 2, "MP2": 2, "CCSD(T)": 2}}}, "energies_eV": [{"distance_Å": 0.15, "r²SCAN": 10702.2, "LDA": 10686.1, "PBE0": 10700.4, "ωB97M-V": 10704.9, "Hartree–Fock": 10712.6, "MP2": 10703.2, "CCSD(T)": 10704.7, "ZBL": 10468.6, "Kr–C": 10703.5, "Molière": 10263.1}, {"distance_Å": 0.2, "r²SCAN": 6123.7, "LDA": 6109.7, "PBE0": 6121.7, "ωB97M-V": 6125.4, "Hartree–Fock": 6131.1, "MP2": 6123.0, "CCSD(T)": 6124.4, "ZBL": 6044.2, "Kr–C": 6247.2, "Molière": 6026.7}, {"distance_Å": 0.25, "r²SCAN": 3880.1, "LDA": 3867.1, "PBE0": 3878.1, "ωB97M-V": 3881.6, "Hartree–Fock": 3887.0, "MP2": 3879.4, "CCSD(T)": 3880.9, "ZBL": 3788.4, "Kr–C": 3974.9, "Molière": 3886.4}, {"distance_Å": 0.3, "r²SCAN": 2662.0, "LDA": 2650.5, "PBE0": 2660.6, "ωB97M-V": 2663.6, "Hartree–Fock": 2670.5, "MP2": 2662.7, "CCSD(T)": 2664.4, "ZBL": 2509.0, "Kr–C": 2674.4, "Molière": 2671.7}, {"distance_Å": 0.35, "r²SCAN": 1827.6, "LDA": 1817.9, "PBE0": 1826.3, "ωB97M-V": 1828.6, "Hartree–Fock": 1834.8, "MP2": 1827.4, "CCSD(T)": 1829.0, "ZBL": 1730.5, "Kr–C": 1871.4, "Molière": 1922.5}, {"distance_Å": 0.4, "r²SCAN": 1279.5, "LDA": 1271.6, "PBE0": 1278.6, "ωB97M-V": 1280.5, "Hartree–Fock": 1285.3, "MP2": 1278.8, "CCSD(T)": 1280.3, "ZBL": 1232.1, "Kr–C": 1348.6, "Molière": 1430.5}, {"distance_Å": 0.45, "r²SCAN": 922.6, "LDA": 915.8, "PBE0": 921.9, "ωB97M-V": 923.4, "Hartree–Fock": 927.8, "MP2": 921.7, "CCSD(T)": 923.1, "ZBL": 899.9, "Kr–C": 994.7, "Molière": 1091.2}, {"distance_Å": 0.5, "r²SCAN": 685.2, "LDA": 679.1, "PBE0": 684.6, "ωB97M-V": 685.8, "Hartree–Fock": 690.2, "MP2": 684.4, "CCSD(T)": 685.7, "ZBL": 671.4, "Kr–C": 747.8, "Molière": 848.3}, {"distance_Å": 0.6, "r²SCAN": 409.1, "LDA": 403.4, "PBE0": 408.6, "ωB97M-V": 409.4, "Hartree–Fock": 414.2, "MP2": 408.8, "CCSD(T)": 409.7, "ZBL": 393.0, "Kr–C": 442.4, "Molière": 533.7}, {"distance_Å": 0.7, "r²SCAN": 265.3, "LDA": 260.0, "PBE0": 265.0, "ωB97M-V": 265.6, "Hartree–Fock": 271.3, "MP2": 265.7, "CCSD(T)": 266.6, "ZBL": 242.2, "Kr–C": 274.8, "Molière": 348.3}, {"distance_Å": 0.8, "r²SCAN": 175.8, "LDA": 172.3, "PBE0": 175.6, "ωB97M-V": 176.5, "Hartree–Fock": 179.1, "MP2": 176.1, "CCSD(T)": 176.8, "ZBL": 155.1, "Kr–C": 177.2, "Molière": 233.0}, {"distance_Å": 0.9, "r²SCAN": 112.5, "LDA": 109.0, "PBE0": 112.5, "ωB97M-V": 113.2, "Hartree–Fock": 116.2, "MP2": 113.0, "CCSD(T)": 113.6, "ZBL": 102.3, "Kr–C": 117.7, "Molière": 158.6}, {"distance_Å": 1.0, "r²SCAN": 70.14, "LDA": 66.95, "PBE0": 70.15, "ωB97M-V": 70.64, "Hartree–Fock": 75.26, "MP2": 69.36, "CCSD(T)": 70.88, "ZBL": 69.1, "Kr–C": 80.02, "Molière": 109.4}, {"distance_Å": 1.1, "r²SCAN": 43.3, "LDA": 40.79, "PBE0": 43.46, "ωB97M-V": 43.91, "Hartree–Fock": 48.47, "MP2": 43.12, "CCSD(T)": 44.34, "ZBL": 47.59, "Kr–C": 55.44, "Molière": 76.28}, {"distance_Å": 1.2, "r²SCAN": 26.88, "LDA": 24.67, "PBE0": 27.13, "ωB97M-V": 27.5, "Hartree–Fock": 31.84, "MP2": 27.18, "CCSD(T)": 27.96, "ZBL": 33.34, "Kr–C": 38.98, "Molière": 53.62}, {"distance_Å": 1.3, "r²SCAN": 16.81, "LDA": 14.81, "PBE0": 17.12, "ωB97M-V": 17.45, "Hartree–Fock": 21.59, "MP2": 17.01, "CCSD(T)": 17.77, "ZBL": 23.71, "Kr–C": 27.74, "Molière": 37.96}, {"distance_Å": 1.4, "r²SCAN": 10.5, "LDA": 8.659, "PBE0": 10.69, "ωB97M-V": 11.0, "Hartree–Fock": 14.72, "MP2": 10.99, "CCSD(T)": 11.24, "ZBL": 17.1, "Kr–C": 19.94, "Molière": 27.04}, {"distance_Å": 1.5, "r²SCAN": 6.121, "LDA": 4.277, "PBE0": 6.171, "ωB97M-V": 6.523, "Hartree–Fock": 10.1, "MP2": 6.609, "CCSD(T)": 6.708, "ZBL": 12.48, "Kr–C": 14.44, "Molière": 19.35}, {"distance_Å": 1.6, "r²SCAN": 3.108, "LDA": 1.334, "PBE0": 3.165, "ωB97M-V": 3.566, "Hartree–Fock": 7.016, "MP2": 3.07, "ZBL": 9.216, "Kr–C": 10.53, "Molière": 13.92}, {"distance_Å": 1.8, "r²SCAN": -0.235, "LDA": -1.888, "PBE0": -0.12, "ωB97M-V": 0.376, "Hartree–Fock": 3.473, "MP2": -0.457, "CCSD(T)": 0.205, "ZBL": 5.188, "Kr–C": 5.682, "Molière": 7.277}, {"distance_Å": 2.0, "r²SCAN": -1.515, "LDA": -3.116, "PBE0": -1.324, "ωB97M-V": -0.832, "Hartree–Fock": 1.424, "MP2": -2.281, "CCSD(T)": -1.205, "ZBL": 3.031, "Kr–C": 3.116, "Molière": 3.853}], "closest_approach": {"about": "The turning point of a head-on collision with that energy in the centre-of-mass frame, by interpolating each method's energies.", "values": [{"energy_eV": 1, "distance_Å": {"r²SCAN": 1.703, "LDA": 1.615, "PBE0": 1.708, "ωB97M-V": 1.743, "MP2": 1.698, "CCSD(T)": 1.734, "ZBL": 2.453, "Kr–C": 2.389, "Molière": 2.434}, "formulas'_errors_in_%_of_r²SCAN's_distance": {"ZBL": 44.0, "Kr–C": 40.3, "Molière": 42.9}, "of_the_methods_but_Hartree–Fock": {"spread_in_%_of_r²SCAN's_distance": 7.5, "against_ZBL": "all stop the atoms closer together"}}, {"energy_eV": 3, "distance_Å": {"r²SCAN": 1.604, "LDA": 1.538, "PBE0": 1.607, "ωB97M-V": 1.625, "Hartree–Fock": 1.836, "MP2": 1.603, "CCSD(T)": 1.624, "ZBL": 2.004, "Kr–C": 2.013, "Molière": 2.08}, "formulas'_errors_in_%_of_r²SCAN's_distance": {"ZBL": 24.9, "Kr–C": 25.5, "Molière": 29.6}, "of_the_methods_but_Hartree–Fock": {"spread_in_%_of_r²SCAN's_distance": 5.4, "against_ZBL": "all stop the atoms closer together"}}, {"energy_eV": 10, "distance_Å": {"r²SCAN": 1.41, "LDA": 1.375, "PBE0": 1.413, "ωB97M-V": 1.419, "Hartree–Fock": 1.503, "MP2": 1.42, "CCSD(T)": 1.424, "ZBL": 1.573, "Kr–C": 1.616, "Molière": 1.701}, "formulas'_errors_in_%_of_r²SCAN's_distance": {"ZBL": 11.6, "Kr–C": 14.7, "Molière": 20.7}, "of_the_methods_but_Hartree–Fock": {"spread_in_%_of_r²SCAN's_distance": 3.5, "against_ZBL": "all stop the atoms closer together"}}, {"energy_eV": 30, "distance_Å": {"r²SCAN": 1.177, "LDA": 1.161, "PBE0": 1.178, "ωB97M-V": 1.181, "Hartree–Fock": 1.215, "MP2": 1.179, "CCSD(T)": 1.185, "ZBL": 1.231, "Kr–C": 1.277, "Molière": 1.369}, "formulas'_errors_in_%_of_r²SCAN's_distance": {"ZBL": 4.6, "Kr–C": 8.5, "Molière": 16.3}, "of_the_methods_but_Hartree–Fock": {"spread_in_%_of_r²SCAN's_distance": 2.0, "against_ZBL": "all stop the atoms closer together"}}, {"energy_eV": 100, "distance_Å": {"r²SCAN": 0.925, "LDA": 0.918, "PBE0": 0.925, "ωB97M-V": 0.927, "Hartree–Fock": 0.935, "MP2": 0.926, "CCSD(T)": 0.927, "ZBL": 0.906, "Kr–C": 0.942, "Molière": 1.025}, "formulas'_errors_in_%_of_r²SCAN's_distance": {"ZBL": -2.1, "Kr–C": 1.7, "Molière": 10.7}, "of_the_methods_but_Hartree–Fock": {"spread_in_%_of_r²SCAN's_distance": 1.0, "against_ZBL": "all stop the atoms farther apart"}}, {"energy_eV": 300, "distance_Å": {"r²SCAN": 0.671, "LDA": 0.666, "PBE0": 0.67, "ωB97M-V": 0.671, "Hartree–Fock": 0.676, "MP2": 0.671, "CCSD(T)": 0.672, "ZBL": 0.655, "Kr–C": 0.681, "Molière": 0.737}, "formulas'_errors_in_%_of_r²SCAN's_distance": {"ZBL": -2.4, "Kr–C": 1.5, "Molière": 9.8}, "of_the_methods_but_Hartree–Fock": {"spread_in_%_of_r²SCAN's_distance": 0.8, "against_ZBL": "all stop the atoms farther apart"}}, {"energy_eV": 1000, "distance_Å": {"r²SCAN": 0.4372, "LDA": 0.4361, "PBE0": 0.4371, "ωB97M-V": 0.4374, "Hartree–Fock": 0.4381, "MP2": 0.4371, "CCSD(T)": 0.4373, "ZBL": 0.4328, "Kr–C": 0.4491, "Molière": 0.467}, "formulas'_errors_in_%_of_r²SCAN's_distance": {"ZBL": -1.0, "Kr–C": 2.7, "Molière": 6.8}, "of_the_methods_but_Hartree–Fock": {"spread_in_%_of_r²SCAN's_distance": 0.3, "against_ZBL": "all stop the atoms farther apart"}}, {"energy_eV": 3000, "distance_Å": {"r²SCAN": 0.2838, "LDA": 0.2833, "PBE0": 0.2837, "ωB97M-V": 0.2839, "Hartree–Fock": 0.2842, "MP2": 0.2838, "CCSD(T)": 0.2839, "ZBL": 0.2776, "Kr–C": 0.2849, "Molière": 0.2838}, "formulas'_errors_in_%_of_r²SCAN's_distance": {"ZBL": -2.2, "Kr–C": 0.4, "Molière": 0.0}, "of_the_methods_but_Hartree–Fock": {"spread_in_%_of_r²SCAN's_distance": 0.2, "against_ZBL": "all stop the atoms farther apart"}}]}, "momentum_transfer_cross_section": {"about": "The classical scattering integral of 1 − cos θ over the impact area, at that energy in the centre-of-mass frame, by our own quadrature. A calculated curve counts only where it's positive, so the pair's attraction is left out. The nuclear stopping is the energy that the moving atom loses to one at rest, integrated over the impact area, and so is that area times half its loss in a head-on collision. It's for the elements' mean masses, and leaves out electronic stopping.", "values": [{"energy_eV": 100, "area_Å²": {"r²SCAN": 3.16, "LDA": 3.1, "PBE0": 3.16, "ωB97M-V": 3.17, "MP2": 3.15, "CCSD(T)": 3.18, "ZBL": 3.13, "Kr–C": 3.39, "Molière": 3.99}, "formulas'_errors_in_%_of_r²SCAN's_area": {"ZBL": -0.8, "Kr–C": 7.5, "Molière": 26.3}, "nuclear_stopping": {"Si on Ti": {"energy_in_the_laboratory_eV": 159, "eV_Å²": {"r²SCAN": 233.0, "ZBL": 232.0}}, "Ti on Si": {"energy_in_the_laboratory_eV": 270, "eV_Å²": {"r²SCAN": 398.0, "ZBL": 395.0}}}}, {"energy_eV": 300, "area_Å²": {"r²SCAN": 1.83, "LDA": 1.81, "PBE0": 1.83, "ωB97M-V": 1.83, "MP2": 1.83, "CCSD(T)": 1.84, "ZBL": 1.7, "Kr–C": 1.84, "Molière": 2.18}, "formulas'_errors_in_%_of_r²SCAN's_area": {"ZBL": -7.1, "Kr–C": 0.6, "Molière": 19.2}, "nuclear_stopping": {"Si on Ti": {"energy_in_the_laboratory_eV": 476, "eV_Å²": {"r²SCAN": 406.0, "ZBL": 378.0}}, "Ti on Si": {"energy_in_the_laboratory_eV": 811, "eV_Å²": {"r²SCAN": 693.0, "ZBL": 644.0}}}}, {"energy_eV": 1000, "area_Å²": {"r²SCAN": 0.808, "LDA": 0.802, "PBE0": 0.807, "ωB97M-V": 0.808, "MP2": 0.807, "CCSD(T)": 0.808, "ZBL": 0.784, "Kr–C": 0.847, "Molière": 0.956}, "formulas'_errors_in_%_of_r²SCAN's_area": {"ZBL": -2.9, "Kr–C": 4.9, "Molière": 18.3}, "nuclear_stopping": {"Si on Ti": {"energy_in_the_laboratory_eV": 1587, "eV_Å²": {"r²SCAN": 597.0, "ZBL": 580.0}}, "Ti on Si": {"energy_in_the_laboratory_eV": 2704, "eV_Å²": {"r²SCAN": 1020.0, "ZBL": 988.0}}}}, {"energy_eV": 3000, "area_Å²": {"r²SCAN": 0.359, "LDA": 0.357, "PBE0": 0.359, "ωB97M-V": 0.359, "MP2": 0.359, "CCSD(T)": 0.359, "ZBL": 0.344, "Kr–C": 0.367, "Molière": 0.381}, "formulas'_errors_in_%_of_r²SCAN's_area": {"ZBL": -4.1, "Kr–C": 2.3, "Molière": 6.2}, "nuclear_stopping": {"Si on Ti": {"energy_in_the_laboratory_eV": 4760, "eV_Å²": {"r²SCAN": 796.0, "ZBL": 764.0}}, "Ti on Si": {"energy_in_the_laboratory_eV": 8113, "eV_Å²": {"r²SCAN": 1360.0, "ZBL": 1300.0}}}}]}, "electronic_states": {"about": "In r²SCAN. The screening is the energy as a share of the bare nuclei's repulsion. The spin is the excess of electrons with one spin over those with the other, or 2S. Where S² is well over S(S + 1), the determinant mixes several spin states, and its spin needn't be the true ground state's. Other methods' spins are given where their lowest configuration's differs. A dipole is positive if the second atom's end is. The next configuration's energy is over the lowest's, and is given only where one that was run lies within 1 eV. It has to differ in its numbers of σ, π, δ or φ electrons, or of doubly filled orbitals.", "values": [{"distance_Å": 0.15, "screening": 0.362, "electrons": "18 σ, 14 π, 4 δ", "spin": 2, "S²": 2.02, "highest_filled_level_eV": -5.3, "dipole_D": -2.31, "next_configuration_eV": 0.39, "starts_tried": 9}, {"distance_Å": 0.2, "screening": 0.276, "electrons": "18 σ, 14 π, 4 δ", "spin": 2, "S²": 2.02, "highest_filled_level_eV": -4.76, "dipole_D": -2.43, "next_configuration_eV": 0.16, "starts_tried": 15}, {"distance_Å": 0.25, "screening": 0.219, "electrons": "17 σ, 15 π, 4 δ", "spin": 2, "S²": 2.01, "highest_filled_level_eV": -4.18, "dipole_D": 1.5, "next_configuration_eV": 0.6, "starts_tried": 18}, {"distance_Å": 0.3, "screening": 0.18, "electrons": "18 σ, 14 π, 4 δ", "spin": 2, "S²": 2.83, "highest_filled_level_eV": -3.77, "dipole_D": -0.52, "spin_in_other_methods": {"LDA": 4, "PBE0": 4, "ωB97M-V": 4, "Hartree–Fock": "4, though it failed on another state, which may be lower", "MP2": "4, though it failed on another state, which may be lower", "CCSD(T)": "4, though it failed on another state, which may be lower"}, "next_configuration_eV": 0.85, "starts_tried": 17}, {"distance_Å": 0.35, "screening": 0.144, "electrons": "18 σ, 14 π, 4 δ", "spin": 2, "S²": 2.0, "highest_filled_level_eV": -3.02, "dipole_D": 5.3, "starts_tried": 12}, {"distance_Å": 0.4, "screening": 0.115, "electrons": "18 σ, 14 π, 4 δ", "spin": 2, "S²": 2.01, "highest_filled_level_eV": -3.38, "dipole_D": 5.35, "starts_tried": 10}, {"distance_Å": 0.45, "screening": 0.0936, "electrons": "18 σ, 14 π, 4 δ", "spin": 2, "S²": 2.01, "highest_filled_level_eV": -3.85, "dipole_D": 5.36, "starts_tried": 10}, {"distance_Å": 0.5, "screening": 0.0772, "electrons": "18 σ, 14 π, 4 δ", "spin": 2, "S²": 2.01, "highest_filled_level_eV": -4.25, "dipole_D": 5.34, "starts_tried": 11}, {"distance_Å": 0.6, "screening": 0.0553, "electrons": "18 σ, 14 π, 4 δ", "spin": 2, "S²": 2.01, "highest_filled_level_eV": -4.72, "dipole_D": 4.5, "starts_tried": 13}, {"distance_Å": 0.7, "screening": 0.0419, "electrons": "18 σ, 14 π, 4 δ", "spin": 2, "S²": 2.01, "highest_filled_level_eV": -4.51, "dipole_D": 2.08, "starts_tried": 21}, {"distance_Å": 0.8, "screening": 0.0317, "electrons": "18 σ, 15 π, 3 δ", "spin": 4, "S²": 6.03, "highest_filled_level_eV": -3.92, "dipole_D": 2.09, "spin_in_other_methods": {"PBE0": 6, "Hartree–Fock": 6, "MP2": 6, "CCSD(T)": 6}, "next_configuration_eV": 0.02, "starts_tried": 22}, {"distance_Å": 0.9, "screening": 0.0228, "electrons": "18 σ, 16 π, 2 δ", "spin": 2, "S²": 2.79, "highest_filled_level_eV": -3.58, "dipole_D": 3.07, "spin_in_other_methods": {"Hartree–Fock": 6, "MP2": 4}, "next_configuration_eV": 0.24, "starts_tried": 24}, {"distance_Å": 1.0, "screening": 0.0158, "electrons": "18 σ, 16 π, 2 δ", "spin": 2, "S²": 2.07, "highest_filled_level_eV": -2.74, "dipole_D": 2.76, "next_configuration_eV": 0.13, "starts_tried": 23}, {"distance_Å": 1.1, "screening": 0.0107, "electrons": "19 σ, 16 π, 1 δ", "spin": 2, "S²": 2.01, "highest_filled_level_eV": -3.37, "dipole_D": 2.83, "next_configuration_eV": 0.56, "starts_tried": 21}, {"distance_Å": 1.2, "screening": 0.00727, "electrons": "19 σ, 16 π, 1 δ", "spin": 2, "S²": 2.01, "highest_filled_level_eV": -3.46, "dipole_D": 3.07, "spin_in_other_methods": {"MP2": 0}, "next_configuration_eV": 0.37, "starts_tried": 44}, {"distance_Å": 1.3, "screening": 0.00493, "electrons": "19 σ, 16 π, 1 δ", "spin": 2, "S²": 2.01, "highest_filled_level_eV": -3.37, "dipole_D": 3.22, "spin_in_other_methods": {"LDA": 0, "MP2": 0, "CCSD(T)": 0}, "next_configuration_eV": 0.26, "starts_tried": 42}, {"distance_Å": 1.4, "screening": 0.00332, "electrons": "19 σ, 16 π, 1 δ", "spin": 2, "S²": 2.01, "highest_filled_level_eV": -3.1, "dipole_D": 3.36, "next_configuration_eV": 0.17, "starts_tried": 38}, {"distance_Å": 1.5, "screening": 0.00207, "electrons": "20 σ, 16 π", "spin": 2, "S²": 2.01, "highest_filled_level_eV": -3.8, "dipole_D": 1.24, "next_configuration_eV": 0.3, "starts_tried": 36}, {"distance_Å": 1.6, "screening": 0.00112, "electrons": "20 σ, 16 π", "spin": 2, "S²": 2.01, "highest_filled_level_eV": -4.03, "dipole_D": 1.7, "next_configuration_eV": 0.44, "starts_tried": 35}, {"distance_Å": 1.8, "screening": -9.53e-05, "electrons": "20 σ, 16 π", "spin": 2, "S²": 2.02, "highest_filled_level_eV": -4.17, "dipole_D": 2.79, "next_configuration_eV": 0.38, "starts_tried": 38}, {"distance_Å": 2.0, "screening": -0.000683, "electrons": "20 σ, 16 π", "spin": 2, "S²": 2.15, "highest_filled_level_eV": -4.13, "dipole_D": 3.79, "spin_in_other_methods": {"LDA": 0, "ωB97M-V": 0, "Hartree–Fock": 0, "MP2": 0, "CCSD(T)": 0}, "next_configuration_eV": 0.02, "starts_tried": 42}]}, "convergence_with_the_basis": [{"distance_Å": 0.3, "r²SCAN_eV": {"double_zeta": 2692.1, "triple_zeta": 2662.0, "quadruple_zeta": 2660.5}, "triple_over_quadruple_in_%": 0.1}, {"distance_Å": 0.7, "r²SCAN_eV": {"double_zeta": 269.6, "triple_zeta": 265.3, "quadruple_zeta": 265.0}, "triple_over_quadruple_in_%": 0.1}, {"distance_Å": 1.2, "r²SCAN_eV": {"double_zeta": 27.09, "triple_zeta": 26.88, "quadruple_zeta": 26.86}, "triple_over_quadruple_in_%": 0.1}, {"distance_Å": 1.6, "r²SCAN_eV": {"double_zeta": 3.128, "triple_zeta": 3.108, "quadruple_zeta": 3.112}, "triple_over_quadruple_in_%": -0.1}], "against_VASP": {"about": "How close VASP's PAW files can come. These are other runs than those above: r²SCAN without spin and with Fermi smearing of 0.3 eV, for the pair and its atoms, so that both codes treat spin and occupations alike. The values are free energies. VASP had its PBE-made files, a cubic box of 11 Å and the stated cutoff. Its error is against PySCF with all electrons, and includes those of its frozen cores, its overlapping spheres, its cutoff and its box, and that of PySCF's basis. The box's reached 3.5% in tests with Cs, at 3 eV. VASP's error is given as a percentage only where the all-electron repulsion is over 3 eV. A null is a run that didn't converge or finish, as VASP's may not where its spheres overlap far.", "values": [{"distance_Å": 0.7, "all_electrons_eV": 264.3, "VASP_eV": {"Si and Ti at 400 eV": 52.77, "Si and Ti_pv at 400 eV": 97.52, "Si_sv_GW and Ti_sv_GW at 900 eV": 334.9}, "error_in_%": {"Si and Ti at 400 eV": -80.0, "Si and Ti_pv at 400 eV": -63.1, "Si_sv_GW and Ti_sv_GW at 900 eV": 26.7}}, {"distance_Å": 0.8, "all_electrons_eV": 175.9, "VASP_eV": {"Si and Ti at 400 eV": 38.3, "Si and Ti_pv at 400 eV": 64.37, "Si_sv_GW and Ti_sv_GW at 900 eV": 195.2}, "error_in_%": {"Si and Ti at 400 eV": -78.2, "Si and Ti_pv at 400 eV": -63.4, "Si_sv_GW and Ti_sv_GW at 900 eV": 11.0}}, {"distance_Å": 0.9, "all_electrons_eV": 111.9, "VASP_eV": {"Si and Ti at 400 eV": 29.56, "Si and Ti_pv at 400 eV": 45.67, "Si_sv_GW and Ti_sv_GW at 900 eV": 117.1}, "error_in_%": {"Si and Ti at 400 eV": -73.6, "Si and Ti_pv at 400 eV": -59.2, "Si_sv_GW and Ti_sv_GW at 900 eV": 4.7}}, {"distance_Å": 1.0, "all_electrons_eV": 68.99, "VASP_eV": {"Si and Ti at 400 eV": 23.6, "Si and Ti_pv at 400 eV": 34.01, "Si_sv_GW and Ti_sv_GW at 900 eV": 71.38}, "error_in_%": {"Si and Ti at 400 eV": -65.8, "Si and Ti_pv at 400 eV": -50.7, "Si_sv_GW and Ti_sv_GW at 900 eV": 3.5}}, {"distance_Å": 1.1, "all_electrons_eV": 42.33, "VASP_eV": {"Si and Ti at 400 eV": 18.93, "Si and Ti_pv at 400 eV": 25.65, "Si_sv_GW and Ti_sv_GW at 900 eV": 43.45}, "error_in_%": {"Si and Ti at 400 eV": -55.3, "Si and Ti_pv at 400 eV": -39.4, "Si_sv_GW and Ti_sv_GW at 900 eV": 2.7}}, {"distance_Å": 1.2, "all_electrons_eV": 25.99, "VASP_eV": {"Si and Ti at 400 eV": 14.91, "Si and Ti_pv at 400 eV": 18.97, "Si_sv_GW and Ti_sv_GW at 900 eV": 26.41}, "error_in_%": {"Si and Ti at 400 eV": -42.6, "Si and Ti_pv at 400 eV": -27.0, "Si_sv_GW and Ti_sv_GW at 900 eV": 1.6}}, {"distance_Å": 1.3, "all_electrons_eV": 15.89, "VASP_eV": {"Si and Ti at 400 eV": 11.31, "Si and Ti_pv at 400 eV": 13.4, "Si_sv_GW and Ti_sv_GW at 900 eV": 16.04}, "error_in_%": {"Si and Ti at 400 eV": -28.8, "Si and Ti_pv at 400 eV": -15.7, "Si_sv_GW and Ti_sv_GW at 900 eV": 0.9}}, {"distance_Å": 1.4, "all_electrons_eV": 9.463, "VASP_eV": {"Si and Ti at 400 eV": 8.027, "Si and Ti_pv at 400 eV": 8.821, "Si_sv_GW and Ti_sv_GW at 900 eV": 9.537}, "error_in_%": {"Si and Ti at 400 eV": -15.2, "Si and Ti_pv at 400 eV": -6.8, "Si_sv_GW and Ti_sv_GW at 900 eV": 0.8}}, {"distance_Å": 1.5, "all_electrons_eV": 5.163, "VASP_eV": {"Si and Ti at 400 eV": 5.042, "Si and Ti_pv at 400 eV": 5.153, "Si_sv_GW and Ti_sv_GW at 900 eV": 5.213}, "error_in_%": {"Si and Ti at 400 eV": -2.4, "Si and Ti_pv at 400 eV": -0.2, "Si_sv_GW and Ti_sv_GW at 900 eV": 1.0}}, {"distance_Å": 1.6, "all_electrons_eV": 2.142, "VASP_eV": {"Si and Ti at 400 eV": 2.421, "Si and Ti_pv at 400 eV": 2.286, "Si_sv_GW and Ti_sv_GW at 900 eV": 2.18}}, {"distance_Å": 1.8, "all_electrons_eV": -1.416, "VASP_eV": {"Si and Ti at 400 eV": -1.199, "Si and Ti_pv at 400 eV": -1.299, "Si_sv_GW and Ti_sv_GW at 900 eV": -1.389}}, {"distance_Å": 2.0, "all_electrons_eV": -2.912, "VASP_eV": {"Si and Ti at 400 eV": -2.837, "Si and Ti_pv at 400 eV": -2.84, "Si_sv_GW and Ti_sv_GW at 900 eV": -2.893}}]}, "notes_on_the_results": {"doubts": ["CCSD(T) isn't given at 1.6 Å, where its two bases seem to have ended in unlike determinants.", "At 0.9 Å a coupled-cluster amplitude is over 0.25, so one determinant describes the pair poorly, and MP2 and CCSD(T) are less sure there."]}, "run_times": ["a free atom's levels in PySCF, in r²SCAN and then Hartree–Fock, to choose its frozen core, 2 runs (1 atoms): 2 to 5 s each on 16 vCPUs (AMD EPYC).", "all-electron runs of a free atom in PySCF: a search of its configurations in r²SCAN, and then LDA, PBE0, ωB97M-V, Hartree–Fock, MP2 and CCSD(T), 2 runs (1 atoms): 12 to 155 s each on 16 vCPUs (AMD EPYC).", "all-electron runs of the pair at each distance in PySCF: a search of its configurations in r²SCAN, and then LDA, PBE0, ωB97M-V, Hartree–Fock, MP2 and CCSD(T) (2 atoms): 9,992 s on 16 vCPUs (AMD EPYC).", "a search of the pair's configurations, in all-electron Hartree–Fock in PySCF (2 atoms): 858 s on 16 vCPUs (AMD EPYC).", "all-electron runs of a free atom in PySCF, from each high-spin filling of its s and d orbitals: r²SCAN, LDA, PBE0, ωB97M-V, Hartree–Fock, MP2 and CCSD(T) (1 atoms): 157 s on 16 vCPUs (AMD EPYC).", "all-electron r²SCAN single points without spin in PySCF, of the pair and its atoms (2 atoms): 95 s on 16 vCPUs (Intel Xeon)."]}